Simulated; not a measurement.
{"formula": "C4H2Cl2N4O2", "space_group": "C2/c", "property": "point defect", "of": {"defect": "S on O's site", "site": ["O", "8f", 0.022, 0.1569, 0.0758]}, "method": {"name": "DD-RSH-CAM supercell at one k-point, with the atoms held where r²SCAN+rVV10 left them after a search in PBEsol, and corrected for its size", "program": "VASP 6.6.1, with our DFT code for the band gap and the permittivities, and pydefect 0.10.1 for the correction"}, "notes": ["Charges from +2 to −2 were calculated, in a supercell of 112 atoms whose images lie 9.3 Å apart. There, at one mean-value k-point, away from Γ, VASP relaxed 16 defect structures with PBEsol, and then, with r²SCAN+rVV10, the best at each charge that the defect held. A relaxation stops, often at its first step in the second functional, once it is predicted to gain under 4 meV more in the first or 8 meV in the second, and that gain is counted. One that runs out of steps may have up to 50 meV left. The size correction (after Kumagai and Oba) uses a static permittivity of 2.9 to 4.5 by axis. Of two sites it is on the one that is lowest at a charge of 0, by 0.20 eV in PBEsol. Its other charges were started only there, and on another site its levels may differ.", "An electron that might trap itself beside it wasn't sought. Only the nearest neighbours are listed, so longer bonds may be left out.", "In our tests on nine oxides of Zn, Cd or main-group metals, DD-RSH-CAM's gap was always wider than the measured one, by 0.7 eV on average. So this gap may be too wide, and levels may lie nearer one edge or both than is given.", "The remaining notes are on the crystal's structure and ground state.", "In a crystal of molecules, the gap in r²SCAN+rVV10 was typically 35 to 45% narrower than by G₀W₀ in our tests."], "caution": "Some of these results are doubtful; see the notes after them.", "values": {"host_band_gap_eV": 5.24, "stable_charges": null, "transition_levels": [{"charges": "+1/0", "above_valence_band_eV": 0.88, "below_conduction_band_eV": 4.36}, {"charges": "0/-1", "above_valence_band_eV": null, "below_conduction_band_eV": null}]}, "structure": {"cell": {"a": 17.511, "b": 6.495, "c": 13.884, "beta": 115.71}, "sites": [["C", "8f", 0.1128, 0.4314, 0.1173], ["C", "8f", 0.1426, 0.3839, 0.6735], ["C", "8f", 0.1639, 0.3381, 0.0718], ["C", "8f", 0.2523, 0.3869, 0.6317], ["H", "8f", 0.0979, 0.0745, 0.0115], ["H", "8f", 0.1874, 0.1211, 0.9858], ["O", "8f", 0.0212, 0.4501, 0.3926], ["O", "8f", 0.022, 0.1569, 0.0758], ["N", "8f", 0.0335, 0.3415, 0.1002], ["N", "8f", 0.148, 0.1618, 0.0195], ["N", "8f", 0.2132, 0.2932, 0.6827], ["N", "8f", 0.2334, 0.4405, 0.0784], ["Cl", "8f", 0.0934, 0.2628, 0.7404], ["Cl", "8f", 0.1593, 0.238, 0.3646]], "relaxed_in": "r²SCAN+rVV10", "starting_structure": "a measured one from the Crystallography Open Database"}, "ground_state": {"method": "r²SCAN+rVV10", "program": "our DFT code", "energy_above_hull_meV_per_atom": 369, "magnetic_order": "none"}, "notes_on_the_results": {"notes": ["VASP then ran DD-RSH-CAM on five of the defect's structures and on the perfect cell, with the atoms held. Those are the states that were stable in r²SCAN or might become so, and the hybrid hasn't tested any other charge. The valence-band top is the perfect cell's highest level, moved by r²SCAN's step from its k-point to the true top, and the gap of 5.2 eV is DD-RSH-CAM's by our DFT code. DD-RSH-CAM's share of exact exchange falls from 100% at short range to 33% at long range, which is the inverse of the crystal's electronic permittivity, and is half way between at 0.4 Å.", "The study in r²SCAN has these doubts. At a charge of −1, but for the move of the conduction-band bottom to HSE06's, electrons are bound hardly more deeply than in the perfect crystal, if at all, and may lie on the host. So that charge isn't counted. Whether a charge more negative than 0 is stable isn't known, since that turns on an energy that this method can't give. The hybrid ran only on its structures, so a level beside a charge of −1 isn't settled here either.", "As the Fermi level rises through the gap, the defect's charge seems to go from +1 to 0, then −1. (+1/0) lies 0.88 eV above the valence-band top and 4.36 eV below the conduction-band bottom. (0/−1) isn't settled, and came out 4.29 eV above the valence-band top and 0.94 eV below the conduction-band bottom.", "Counting from the valence-band top, the study from r²SCAN+rVV10's energies, in HSE06's gap of 3.5 eV, has (+1/0) at 0.16 eV; (0/−1) at 3.14 eV. That puts (+1/0) 3.34 eV and (0/−1) 0.36 eV below HSE06's conduction-band bottom. Not all of that study's levels are settled.", "At a charge of 0, it has 1 N at 1.64 Å, where O had 1 N at 1.24 Å, and lies 0.6 Å off the site. At a charge of −1, with one unpaired electron and 63% of the atoms' spin on one N and one O, it has 1 N at 1.68 Å, where O had 1 N at 1.24 Å, and lies 0.7 Å off the site. At a charge of +1, with one unpaired electron and 76% of the atoms' spin on one S, one O, one C and one N, it has 1 N at 1.65 Å, where O had 1 N at 1.24 Å, and lies 0.9 Å off the site.", "At a charge of −1, DD-RSH-CAM leaves a force of 1.7 eV/Å, net of any in the perfect cell, on an atom, so that state might gain up to some tenths of an eV by relaxing.", "The remaining notes are on the crystal's structure and ground state.", "Its volume ends 7% smaller than in the measured structure from which it began. The calculation leaves out thermal and zero-point expansion."], "on_the_method": {"known_error": "This sort of defect wasn't checked systematically, but donors' levels deeper than 0.1 eV were 0.4 eV from measured ones on average, and anion vacancies' 0.2 eV."}}, "run_times": {"this_property": ["Our DFT code, r²SCAN DFPT permittivity and Born charges with their ground state (56 atoms, 24 k-points, further k-points of its own for the field's response): 32 s on 16 vCPUs (Intel Xeon).", "Our DFT code, RPA@r²SCAN dielectric matrix at one q-point with its ground state (56 atoms, 3 k-points, 2,968 empty bands, 100 eV screening cutoff): 6.1 min on 16 vCPUs (Intel Xeon).", "Our DFT code, DD-RSH-CAM single point (56 atoms, 16 k-points): 5.1 min on 32 vCPUs (Intel Xeon).", "Our DFT code, DD-RSH-CAM's screened stand-in single point with band energies (56 atoms, 16 k-points, bands at 2 k-points): 3.4 min on 32 vCPUs (Intel Xeon).", "Our DFT code, r²SCAN single point, 2 runs (56 atoms): 17 s (24 k-points) and 31 s (72 k-points) on 16 vCPUs (Intel Xeon).", "Our DFT code, r²SCAN single point with band energies, 4 runs (56 atoms): from 8 s (24 k-points, bands at 10 k-points) to 28 s (24 k-points, bands at 52 k-points) on 16 vCPUs, summing to 70 s.", "Our DFT code, HSE06 single point with band energies (56 atoms, 16 k-points, bands at 2 k-points): 7.0 min on 32 vCPUs (AMD EPYC).", "Our DFT code, r²SCAN DFPT Γ-point phonons, permittivity and Born charges with their ground state (56 atoms, 24 k-points, further k-points of its own for the field's response): 4.6 min on 16 vCPUs (Intel Xeon).", "pydefect, finite-size charge corrections, 20 runs: 2 to 3 s each on 4 vCPUs, summing to 52 s.", "Its runs, timed or not, include those on the perfect crystal, and the semilocal search for the defect's structures."]}}